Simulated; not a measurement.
{"formula": "Ba7In2Se6F8", "space_group": "C2/m", "property": "band gap under pressure", "method": {"name": "r²SCAN, from cells of slightly less and more volume with the shape and atoms relaxed, at 0 K", "program": "dft", "known_error": "In our tests of r²SCAN on nine mostly stiff crystals without moments, the gap's dE/d ln V was on average 1.0 eV from the measured one and its dE/dP 7 meV per GPa, though a soft crystal's error per GPa can be many times that."}, "notes": ["The remaining notes are on the crystal's structure and ground state.", "The gap in r²SCAN is typically 20 to 30% too narrow, by our tests."], "structure": {"cell": {"a": 24.162, "b": 4.412, "c": 10.941, "beta": 106.85}, "sites": [["Ba", "2a", 0, 0, 0], ["Ba", "4i", 0.1721, 0, 0.24], ["Ba", "4i", 0.3654, 0, 0.0988], ["Ba", "4i", 0.4578, 0, 0.6457], ["In", "4i", 0.1716, 0, 0.624], ["Se", "4i", 0.0674, 0, 0.6336], ["Se", "4i", 0.2383, 0, 0.8496], ["Se", "4i", 0.3113, 0, 0.4994], ["F", "4i", 0.064, 0, 0.2604], ["F", "4i", 0.113, 0, 0.9968], ["F", "4i", 0.3835, 0, 0.836], ["F", "4i", 0.4766, 0, 0.1203]], "relaxed_in": "r²SCAN", "starting_structure": "a measured one from the Crystallography Open Database"}, "values": {"gap_slope_with_pressure_meV_per_GPa": 31.9, "gap_slope_with_log_volume_eV": -1.32, "least_direct_gap_slope_with_log_volume_eV": -1.32, "hydrostatic_bulk_modulus_GPa": 41.5}, "ground_state": {"method": "r²SCAN", "program": "dft", "energy_above_hull_meV_per_atom": 0, "band_gap_eV": 1.7, "magnetic_order": "none"}, "notes_on_the_results": {"notes": ["With 2% less and more volume (steps of 0.02 in ln V), and the shape and atoms relaxed, the pressure changes by +0.87 and −0.79 GPa, which is a bulk modulus of 41.5 GPa. Each 1% of volume changes a by 0.34%, b by 0.21% and c by 0.46%, and the angles too.", "The r²SCAN gap changes by +26 meV when squeezed and by −27 meV when stretched, so dE/d ln V is −1.32 eV and dE/dP is 31.9 meV per GPa.", "The gap stays direct, so the least direct gap has nearly the same slope."]}, "run_times": {"this_property": ["r²SCAN relaxation in a fixed cell, 7 runs (23 atoms, 80 k-points): from 33 s (3 steps) to 95 s (6 steps) on 16 vCPUs (AMD EPYC), summing to 6.0 min.", "r²SCAN single point with band energies, 3 runs (23 atoms, bands at 31 k-points): from 13 s (24 k-points) to 16 s (25 k-points) on 16 vCPUs (AMD EPYC), summing to 42 s.", "Together these used 1.8 vCPU-hours."]}}